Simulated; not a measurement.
{"formula": "LaScMn2Si2C", "space_group": "Cm", "property": "magnetic ground state among collinear orders", "method": {"name": "r²SCAN", "program": "dft", "known_error": "On metals of V to Ni other than oxides and halides in our tests, it told rightly whether a magnet has a net moment or is an antiferromagnet in 82 of 96, made strong magnets' net moments 14% too large on average, and gave moments to 13 of 22 that have no magnetic order. Its competing phases and elements may have used any of our builds. Put on one zero, their energies agreed within 0.13 meV per atom in nine of ten, but about one magnetic run in fifty ended in another state."}, "notes": ["The moments are spins alone, and a site's is that within a sphere whose radius is about 0.4 of its atom's shortest bond.", "A label such as Mn1 counts that element's sites, in the structure's order.", "The polarisation is averaged over about 0.1 eV.", "Moments that are too large can reverse the polarisation's sign, as they do in iron.", "In our tests r²SCAN made most magnetic metals' net moments too large, a few by over half. A weak moment can be several times too large, and even a large one may not be real."], "caution": "Some of these results are doubtful; see the notes after them.", "values": {"magnetic_order": "ferrimagnetic", "kind_of_order_is_decided_in_this_method": true, "net_moment_μB_per_formula_unit": 0.05, "magnetisation_T": 0.004, "site_moments_μB": {"Mn1": 2.57, "Mn2": -2.52}, "spin_polarisation_at_fermi_level_percent": 8, "list_of_orders": [{"order": "the ground state's order (spins opposed in all of the Mn1–Mn2 pairs at 2.83 Å, all at 3.79 Å and all at 5.35 Å)", "energy_meV_per_magnetic_atom": -200}, {"order": "spins opposed in all of the Mn1–Mn2 pairs at 2.83 Å, all at 3.79 Å and none at 5.35 Å", "energy_meV_per_magnetic_atom": -147}, {"order": "spins opposed in all of the Mn1–Mn2 pairs at 2.83 Å, none at 3.79 Å and none at 5.35 Å", "energy_meV_per_magnetic_atom": -74}, {"order": "spins opposed in none of the Mn1–Mn2 pairs at 2.83 Å, all at 3.79 Å and all at 5.35 Å", "energy_meV_per_magnetic_atom": -42}, {"order": "parallel spins", "energy_meV_per_magnetic_atom": 0}]}, "structure": {"cell": {"a": 10.971, "b": 3.922, "c": 7.045, "beta": 129.14}, "sites": [["La", "2a", 0, 0, 0], ["Sc", "2a", 0.1304, 0, 0.5757], ["Mn", "2a", 0.3712, 0, 0.2131], ["Mn", "2a", 0.7756, 0, 0.3845], ["Si", "2a", 0.4296, 0, 0.6056], ["Si", "2a", 0.709, 0, 0.9697], ["C", "2a", 0.5825, 0, 0.3293]], "relaxed_in": "r²SCAN", "starting_structure": "a calculated one from the Open Quantum Materials Database"}, "ground_state": {"method": "r²SCAN", "program": "dft", "energy_above_hull_meV_per_atom": 110}, "notes_on_the_results": {"notes": ["By their coarse meshes of k-points, the list's energies can be several meV off.", "Spins are opposed in all of the Mn1–Mn2 pairs at 2.83 Å and in all at 3.79 Å.", "This is the lowest state found from 25 collinear starts. The list's distances and energies, per Mn, are from rougher runs with fewer k-points, on one structure close to the final one. With the two compared states relaxed and with the full k-points, this state lies 151 meV per Mn below parallel spins. The list leaves out further states, from −30 up."]}}